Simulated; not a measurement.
{"material": "amorphous SiO₂/largely crystalline HfO₂ with an oxide layer of 75% Sr and 25% Tc", "family": "dipole layers between amorphous silica and largely crystalline hafnia", "design": {"dopant": "Tc", "codopant": "Sr", "share": 75}, "added_cations_1e14_per_cm2": {"Sr": 5.44, "Tc": 1.81}, "method": "Learned potentials made this structure. NEP89 quenched the two films, and PET-MAD relaxed them, and then, with every mass set to 25 u, melted the middle of the stack at 5000 K, held it at 3200 K for 4.5 ps, cooled it to 1400 K in 9 ps and then to 100 K, and relaxed it. r²SCAN in our DFT code at 500 eV (PAW, Γ point, dipole correction) then relaxed it for up to 12 steps, towards 0.12 eV/Å. Atoms tagged 0 stayed where the potentials put them, and those tagged 2 moved as one body. The undoped stacks' and crystalline oxides' values were calculated beforehand in our DFT code, with the same PAW files. A threshold shift is the vacuum step of a blank, which is the same stack with a layer of HfO₂, less this stack's. In trials with Tc alone, no chain of bonds joined the silica to the hafnia in 8 of 11 cells. The shift of such a cell is that of two separate faces with the oxide between them, and not of a bonded gate stack.", "check_against_measurements": {"summary": "This method missed its check against measured shifts twice. At first, against the stack with no layer, only three of La, Al, Y, Mg and Sc had the right sign, where four were asked. The blank was brought in after that, and Ti, Ta, Sr and three lanthanides were tried, the last with Y standing in for them in the melt. Differences between layers were then 0.32 V off (root mean square), where 0.25 was allowed and predicting no change gives 0.44. Against the blank, ten of the 11 shifts were too negative, and two of the three measured as positive weren't reproduced. The most negative shift was about twice the largest reported for it, and for the four new elements with negative measured shifts, differences were no better than predicting none. So the check supports a large change's direction, and not its size. Most measured doses are unknown, and two values are inferred from abstracts. The other elements, and the gap, thickness and energy, are unchecked.", "properties": {"threshold shift": {"bar": "missed, with differences between layers 0.32 V off, where 0.25 was allowed and predicting no change gives 0.44, and two of three measured positive shifts not reproduced", "least_change_taken_as_resolved": "0.75 V"}}}, "limits": "There is no silicon channel, gate metal or fixed charge, and the layer was put at the interface by hand. The potentials have no explicit long-range electrostatics. PET-MAD's energies favour large dipoles more than r²SCAN's do, so it probably exaggerates differences between layers. The slab's free faces can set its gap. The melt's height is fixed by an assumed volume for each oxide, which the added thickness mostly repeats.", "zero_of_the_shifts": "The blank only adds HfO₂ to HfO₂, which should shift nothing, yet its vacuum step lies 0.26 ± 0.05 V from that of the stack with no layer, for an unknown cause. So the zero of these shifts is unsure by about that much, and those from the blank were mostly more negative than the measured ones.", "cells": 110, "threshold_shift_V": {"mean": -0.883, "standard_error": 0.09}, "added_thickness_angstrom": {"mean": 3.328, "standard_error": 0.029}, "slab_gap_r2SCAN_plus_HSE06_opening_eV": {"mean": 1.986, "standard_error": 0.072}, "energy_per_cation_from_crystalline_oxide_eV": {"mean": -0.863, "standard_error": 0.032}, "single_cells_shifts_V": [-1.61, 0.44, -2.28, -1.71, -2.51, 0.05, -1.08, -1.84, -0.96, -1.5, -0.38, -1.82, -2.53, 0.49, -1.21, -2.67, 0.1, -0.56, -2.35, -2.4, 0.22, -1.74, -0.92, 0.95, -0.6, 0.67, -1.03, -0.37, -0.77, -2.29, -2.0, -1.03, -1.33, -0.7, -1.6, 0.32, 0.38, 0.48, -1.69, -0.38, 0.69, 0.1, -1.58, 1.1, 0.32, -1.28, -2.06, -0.79, 0.35, -0.86, -1.27, -0.74, -0.84, -1.84, -0.2, -0.27, -0.73, -0.17, -1.71, -1.09, -0.77, 0.21, 1.15, -0.16, -0.34, -1.05, -1.49, -1.98, -1.39, -1.85, -0.58, -1.89, -1.49, -1.36, 0.33, -2.08, 0.01, -1.2, -0.62, 0.7, -2.08, -1.9, -1.43, -1.57, -1.9, -2.69, -0.41, 0.6, -0.62, -1.52, -0.31, -1.74, -0.97, -1.68, -0.46, -0.52, -0.17, -1.21, -0.76, -1.82, -0.29, -1.77, -0.05, -1.49, 0.83, 0.04, -1.89, -1.04, 0.07, 0.1], "report": "Means over 110 cells, each ± its standard error. Learned potentials melted, quenched and relaxed them, and r²SCAN relaxed their middles further.\nLeft out: 17 because the gap was under 0.2 eV; 1 because an atom of the melt reached an outer face.\nThreshold shift from the blank: −0.88 ± 0.09 V. Single cells scatter by 0.95 V, with quartiles of −1.68, −0.94 and −0.17 V.\nThat is a dipole of −0.32 ± 0.03 D for each added cation, counted positive where the hafnia's side is positive.\nFrom the stack with no layer, the shift would be −0.60 ± 0.09 V. The check against measurements didn't settle which zero is better.\nFormal ionic charges on the same atoms, with no electronic screening, would give −0.29 ± 0.45 V from the blank.\nIn 4 of the cells, HSE06 at fixed atoms moves the shift by −0.09 ± 0.03 V. That isn't included.\nMeasured with Sr alone, in other stacks: the most negative of five caps of unknown dose (Kirsch et al., Applied Physics Letters, 2008), whose shifts were 0.25 to 0.6 V in size (Sivasubramani et al., VLSI Symposium 2007).\nNo measured shift was compared for Tc.\nSr: effective coordination number 5.2, with Sr–O bonds of 2.53 Å. Of its oxygens, 43% also bind Si and 49% Hf. Its depths have a standard deviation of 2.5 Å.\nTc: effective coordination number 4.1, with Tc–O bonds of 1.74 Å. Of its oxygens, 8% also bind Si and 35% Hf. Its depths have a standard deviation of 1.2 Å.\nAgainst the stack with no layer, Si–O–Si bridges change by −0.3 ± 0.2 a cell, and oxygens on just one Si by +0.8 ± 0.3. Against the blank, whose HfO₂ itself opens about two bridges, they change by +1.8 ± 0.2 and −3.3 ± 0.4.\nCells with an O–O bond: 3.\nThickness added to the stack with no layer: +3.33 ± 0.03 Å. The melt was held 3.36 Å taller, by an assumed 46.3 Å³ for each added cation with its oxygen, so this thickness mostly repeats an input.\nGap of the whole slab: 1.99 ± 0.07 eV, against 5.10 in the blank. It is r²SCAN's mean of 1.07 eV, plus the 0.92 eV that HSE06 adds in 4 of the cells.\nIn r²SCAN the highest filled state lies 93% on O, with 28% in the two unmelted outer layers. In r²SCAN the lowest empty state lies 49% on Tc, 48% on O, with 0% in the two unmelted outer layers. A state's shares are as our DFT code divides it among the atoms, and another division would give other shares.\nEnergy to take in a cation from SrO (space group 225, relaxed in r²SCAN in VASP) and Tc₂O₇ (space group 61, at its PBEsol structure): −0.86 ± 0.03 eV. It includes what the fast quench leaves in the glass.\nIn trials with Tc alone, no chain of bonds joined the silica to the hafnia in 8 of 11 cells. The shift of such a cell is that of two separate faces with the oxide between them, and not of a bonded gate stack.\nr²SCAN's root mean square force on the melted atoms was 0.30 eV/Å before it relaxed them. The largest force left in a cell has a median of 0.12 eV/Å, and is at most 2.48.", "run_times": ["melt and quench of 2 cells with the learned potential PET-MAD, 64 runs (165 atoms): 2,570 to 5,866 s each on 4 vCPUs (AMD EPYC, Intel Xeon).", "r²SCAN relaxation in our DFT code, 127 runs (165 atoms): 171 to 1,228 s each on 16 vCPUs (AMD EPYC, Intel Xeon).", "HSE06 single point in our DFT code, 4 runs (165 atoms): 699 to 2,235 s each on 16 vCPUs (AMD EPYC, Intel Xeon)."]}